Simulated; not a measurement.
{"material": "amorphous Nb₅₀Zr₅₀ oxide", "family": "optical oxide films and glasses", "design": {"base": "Zr", "second": "Nb", "second_percent": 50, "third": null, "third_percent": 0, "fourth": null, "fourth_percent": 0}, "nominal_atomic_percent": {"Nb": 15.38, "O": 69.23, "Zr": 15.38}, "method": "One cell of this glass, which learned potentials quenched from the melt and DFT then relaxed. One cell's values scatter about the glass's. Springs kept the hot anions from pairing. So fast a quench leaves more disorder than a real glass has, and the composition may really crystallise or unmix. VASP then calculated the cells in r²SCAN+rVV10 at one k-point, without spin. A cell counts as relaxed if no force is over 0.15 eV/Å. A learned potential proposes how the ions follow a strain or a field, and directions in which it slides are pinned. That can leave one cell's modulus a fifth too high. The moduli are Voigt's averages, an upper bound. Neighbours are counted within 1.32 times the cation's usual distance to its three nearest anions, and their means are over the cations. The mean bond length averages each kind of bond's median. The formation energy is from the elements' crystals and molecules, whose runs had their own cutoff and k-meshes, with no correction. The electrons' responses are plain r²SCAN's. The spectrum is of independent electrons on a finer mesh, with the empty bands raised by HSE06's shift. Tauc's line is fitted where α is 30,000 to 200,000 per cm, and no gap is given where it ends well below the cells' lowest transitions. The index is at 633 nm, from ε∞ in a finite field, with that spectrum's dispersion.", "check_against_measurements": {"summary": "Against measurements on dense films and bulk glasses of oxides and oxynitrides, this method's mean error, and its root-mean-square error in a change, were: density 1% low and 5% (45 cases); Young's modulus 18% low and 21% (29 cases); index 1% high and 3% (34 cases); dielectric constant κ 3% low and 37% (76 cases); Tauc gap 13% low and 23% (31 cases, and 1 with no value). Over amorphous materials of all sorts, they were 1% high and 2% for 50 bond lengths, and 1% high and 13% for 53 coordination numbers. No formation energy or thermal conductivity was compared.", "properties": {"density": {"bar": "met", "least_change_taken_as_resolved": "12%"}, "Young's modulus": {"bar": "missed, with an error in a change of 21% (23% among films), against a bar of 11% and 64% for predicting no change", "least_change_taken_as_resolved": "26%"}, "refractive index": {"bar": "missed, with an error in a change of 4.1% among films, against a bar of 3.5% and 19% for predicting no change", "least_change_taken_as_resolved": "7%"}, "dielectric constant κ": {"bar": "missed, with an error in a change of 37% (45% among films), against a bar of 15% and 90% for predicting no change", "least_change_taken_as_resolved": "57%"}, "Tauc gap": {"bar": "missed, with an error in a change of 23%, against a bar of 9% and 39% for predicting no change", "least_change_taken_as_resolved": "26%"}, "mean bond length": {"bar": "missed, with an error in a change of 2.7% among films, against a bar of 2% and 22% for predicting no change", "least_change_taken_as_resolved": "4%"}, "mean coordination number": {"bar": "missed, with an error in a change of 13% (15% among films), against a bar of 10% and 69% for predicting no change", "least_change_taken_as_resolved": "17%"}}}, "known_limit": "In the comparison with measurements, five of nine films with much La or Zr had a calculated κ of 1.6 to 1.8 times the measured one, though two of LaLuO₃ had a third too little. So a rise in κ that comes from adding either may not be real.", "atoms_in_the_cell": {"Nb": 16, "O": 72, "Zr": 16}, "density_g_per_cm3": 5.005, "youngs_modulus_gpa": 94.671, "mean_coordination": 6.156, "mean_bond_length_angstrom": 2.063, "formation_energy_ev_per_atom": -3.221, "bulk_modulus_gpa": 93.17, "shear_modulus_gpa": 35.573, "failures": [], "structure_from_the_learned_potential": {"cubic_cell_side_angstrom": 11.099, "positions_angstrom": {"Nb": [[10.399, 1.909, 2.188], [4.003, 5.292, 3.636], [0.116, 3.217, 5.522], [2.225, 8.094, 0.877], [4.245, 0.274, 5.28], [8.794, 1.623, 7.181], [7.751, 4.412, 4.87], [8.996, 5.127, 10.923], [7.973, 8.603, 10.926], [6.969, 0.594, 3.029], [0.06, 4.398, 8.476], [0.584, 7.757, 3.626], [3.799, 2.443, 10.779], [1.144, 0.182, 6.626], [4.255, 8.25, 8.92], [5.509, 6.292, 6.212]], "O": [[1.291, 4.466, 6.391], [0.483, 6.21, 2.718], [4.834, 9.697, 4.678], [8.358, 5.99, 4.063], [3.069, 0.76, 3.957], [2.627, 3.93, 10.927], [8.316, 8.366, 7.197], [10.451, 6.036, 0.394], [4.602, 10.182, 9.224], [3.841, 9.36, 1.146], [7.767, 9.942, 4.136], [3.36, 3.705, 4.509], [9.328, 5.126, 8.994], [2.947, 8.013, 7.685], [9.603, 1.406, 0.628], [8.523, 11.004, 6.363], [9.475, 8.964, 9.774], [3.626, 6.881, 2.044], [0.368, 9.965, 5.589], [7.797, 2.762, 6.147], [8.135, 6.853, 10.072], [2.572, 4.51, 2.302], [10.492, 1.252, 5.815], [1.349, 2.881, 8.549], [4.278, 6.752, 10.034], [6.146, 7.676, 2.512], [0.659, 2.766, 3.757], [5.496, 1.19, 10.402], [0.696, 11.07, 8.401], [4.112, 5.206, 6.932], [3.962, 2.037, 1.549], [2.56, 1.178, 10.291], [7.503, 10.572, 10.922], [6.967, 1.642, 1.45], [0.184, 8.153, 8.211], [7.954, 3.39, 10.819], [8.546, 8.409, 1.512], [7.175, 1.386, 8.407], [5.691, 5.006, 4.661], [9.694, 4.005, 4.856], [1.251, 7.165, 5.208], [10.069, 3.796, 1.88], [10.888, 3.763, 10.391], [6.061, 8.561, 10.643], [5.911, 10.339, 2.189], [7.093, 5.443, 6.598], [8.801, 1.17, 3.411], [5.705, 10.785, 6.805], [9.573, 1.446, 9.089], [7.709, 5.471, 1.17], [4.129, 2.725, 8.75], [1.956, 6.296, 0.316], [2.401, 8.773, 10.161], [1.753, 1.978, 6.153], [5.572, 7.859, 7.541], [4.085, 6.921, 4.625], [10.538, 5.987, 7.179], [0.47, 8.561, 0.746], [1.051, 2.352, 1.283], [5.23, 3.951, 11.01], [11.072, 0.292, 3.071], [5.825, 1.171, 4.29], [2.055, 8.698, 2.901], [7.264, 3.466, 3.376], [9.957, 8.597, 3.854], [4.422, 1.872, 6.496], [5.138, 4.907, 2.177], [6.634, 7.716, 5.125], [0.319, 11.035, 10.947], [10.156, 3.16, 7.256], [2.94, 10.728, 6.581], [1.505, 5.55, 8.743]], "Zr": [[0.746, 4.685, 1.141], [5.372, 10.364, 0.153], [7.965, 1.413, 10.403], [9.841, 10.683, 4.473], [1.334, 6.844, 7.185], [5.19, 0.961, 8.285], [4.528, 8.58, 2.98], [7.888, 7.793, 3.417], [2.566, 2.468, 2.953], [0.423, 9.437, 9.915], [3.907, 5.451, 0.46], [9.387, 7.243, 8.327], [3.077, 3.358, 7.103], [6.689, 3.777, 1.407], [0.53, 1.682, 10.14], [6.997, 9.406, 6.153]]}}, "structure_relaxed_by_dft": {"cubic_cell_side_angstrom": 11.078, "positions_angstrom": {"Nb": [[10.335, 1.95, 2.235], [3.98, 5.292, 3.622], [0.105, 3.202, 5.503], [2.229, 8.085, 0.892], [4.261, 0.308, 5.285], [8.789, 1.582, 7.19], [7.697, 4.384, 4.89], [8.985, 5.094, 10.942], [7.937, 8.56, 10.892], [6.956, 0.59, 3.054], [0.038, 4.344, 8.487], [0.612, 7.786, 3.649], [3.804, 2.46, 10.764], [1.156, 0.172, 6.61], [4.222, 8.278, 8.906], [5.479, 6.333, 6.194]], "O": [[1.296, 4.461, 6.315], [0.524, 6.299, 2.645], [4.861, 9.694, 4.715], [8.332, 5.953, 4.089], [3.063, 0.748, 3.955], [2.612, 3.93, 10.925], [8.295, 8.303, 7.175], [10.453, 6.057, 0.321], [4.578, 10.199, 9.205], [3.83, 9.357, 1.141], [7.746, 9.943, 4.093], [3.352, 3.694, 4.499], [9.27, 5.065, 8.995], [2.927, 8.006, 7.66], [9.627, 1.449, 0.621], [8.511, 10.945, 6.366], [9.44, 8.923, 9.744], [3.617, 6.885, 2.023], [0.437, 9.944, 5.503], [7.803, 2.73, 6.14], [8.075, 6.805, 10.065], [2.54, 4.524, 2.318], [10.473, 1.225, 5.805], [1.306, 2.809, 8.535], [4.288, 6.743, 9.97], [6.132, 7.68, 2.5], [0.626, 2.756, 3.728], [5.486, 1.217, 10.395], [0.693, 10.976, 8.367], [4.032, 5.275, 6.885], [3.999, 2.091, 1.573], [2.575, 1.167, 10.315], [7.484, 10.537, 10.904], [6.98, 1.612, 1.451], [0.208, 8.042, 8.225], [7.925, 3.372, 10.822], [8.54, 8.387, 1.494], [7.179, 1.415, 8.414], [5.666, 5.018, 4.651], [9.651, 3.969, 4.846], [1.251, 7.1, 5.2], [10.035, 3.844, 1.83], [10.866, 3.758, 10.388], [6.018, 8.561, 10.597], [5.871, 10.348, 2.199], [7.037, 5.42, 6.601], [8.8, 1.207, 3.424], [5.724, 10.818, 6.801], [9.576, 1.419, 9.072], [7.689, 5.449, 1.208], [4.092, 2.748, 8.746], [1.973, 6.295, 0.254], [2.416, 8.762, 10.139], [1.754, 1.979, 6.131], [5.545, 7.924, 7.482], [4.074, 6.94, 4.599], [10.544, 5.905, 7.203], [0.48, 8.547, 0.763], [1.048, 2.357, 1.291], [5.221, 3.96, 10.955], [11.056, 0.295, 3.027], [5.808, 1.213, 4.289], [2.098, 8.708, 2.928], [7.216, 3.446, 3.38], [9.931, 8.577, 3.86], [4.426, 1.908, 6.488], [5.106, 4.897, 2.163], [6.63, 7.689, 5.099], [0.299, 10.978, 10.931], [10.143, 3.131, 7.239], [2.962, 10.736, 6.607], [1.577, 5.407, 8.692]], "Zr": [[0.777, 4.711, 1.104], [5.354, 10.37, 0.167], [7.973, 1.397, 10.408], [9.842, 10.666, 4.443], [1.385, 6.743, 7.173], [5.181, 0.995, 8.274], [4.515, 8.588, 3.002], [7.892, 7.754, 3.39], [2.553, 2.453, 2.941], [0.417, 9.381, 9.876], [3.914, 5.465, 0.428], [9.356, 7.177, 8.327], [3.054, 3.384, 7.088], [6.654, 3.75, 1.416], [0.536, 1.662, 10.189], [6.971, 9.379, 6.158]]}}, "run_times": ["melt and quench on the learned potential PET-MAD-S 1.6 (with VASP's single points, to correct its pressure), 6 runs (104 atoms): 6,371 to 9,481 s each on 4 vCPUs (AMD EPYC).", "r²SCAN+rVV10 relaxation in VASP, 6 runs (104 atoms): 423 to 1,470 s each on 16 vCPUs (AMD EPYC, Intel Xeon).", "r²SCAN response to a field in VASP, 4 runs (104 atoms): 3,438 to 4,206 s each on 16 vCPUs (AMD EPYC).", "r²SCAN+rVV10 force constants in VASP, 4 runs (104 atoms): 559 to 799 s each on 16 vCPUs (AMD EPYC, Intel Xeon).", "r²SCAN+rVV10 elastic constants in VASP, 6 runs (104 atoms): 889 to 1,486 s each on 16 vCPUs (AMD EPYC, Intel Xeon).", "HSE06 levels in VASP, 4 runs (104 atoms): 270 to 340 s each on 16 vCPUs (AMD EPYC, Intel Xeon).", "r²SCAN optical spectrum in VASP, 4 runs (104 atoms): 710 to 1,347 s each on 16 vCPUs (AMD EPYC)."]}